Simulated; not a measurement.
{"formula": "Na6MoAs4", "space_group": "P6_3mc", "property": "effective masses", "method": {"name": "r²SCAN+rVV10 without spin–orbit coupling or phonons, as the bare bands' conductivity masses, averaged over each edge's carriers at 300 K", "program": "The DFT code and BoltzTraP2 26.3.1", "known_error": "In our tests against HSE06 with spin–orbit coupling, r²SCAN's mean masses were 8% off for the electrons of 12 semiconductors and 13% off for the holes of nine, which were mostly too light."}, "notes": ["A carrier's mass is the harmonic mean over directions.", "The distance to the next band is the least at one k-point, among the states within 0.1 eV of the edge.", "Coordinates of k are in the reciprocal axes of the conventional cell."], "caution": "Some of these results are doubtful; see the notes after them.", "values": {"electron_mass_mₑ": 2.1, "electron_masses_by_direction_mₑ": {"in the ab plane": 3.2, "along c": 1.2}, "electron_density_of_states_mass_mₑ": 6.6, "effective_density_of_conduction_states_at_300_K_per_cm3": 4.2e+20, "conduction_bottom_at": "H", "distance_to_the_next_conduction_band_eV": 0.0, "hole_mass_mₑ": 1.7, "hole_masses_by_direction_mₑ": {"in the ab plane": 2.1, "along c": 1.2}, "hole_density_of_states_mass_mₑ": 5.0, "effective_density_of_valence_states_at_300_K_per_cm3": 2.8e+20, "valence_top_at": "near k = (0.49, 0, 0.36)", "distance_to_the_next_valence_band_eV": 0.0}, "structure": {"cell": {"a": 9.318, "c": 7.24}, "sites": [["Na", "6c", 0.1479, 0.8521, 0], ["Na", "6c", 0.4699, 0.5301, 0.3213], ["Mo", "2b", "1/3", "2/3", 0.7072], ["As", "2b", "1/3", "2/3", 0.0373], ["As", "6c", 0.1924, 0.8076, 0.6035]], "relaxed_in": "r²SCAN+rVV10", "starting_structure": "a calculated one from the Alexandria database"}, "ground_state": {"method": "r²SCAN+rVV10", "program": "dft", "energy_above_hull_meV_per_atom": 0, "magnetic_order": "none"}, "notes_on_the_results": {"notes": ["Two bands meet at the conduction bottom, to within 5 meV.", "HSE06 puts the conduction bottom at L, so the electrons' masses may differ from these.", "The remaining notes are on the crystal's structure and ground state.", "At its size, the gap in r²SCAN+rVV10 is typically 20 to 40% too narrow, by our tests, and can be under half the real one."]}, "run_times": {"this_property": ["r²SCAN+rVV10 single point with band energies, 6 runs (22 atoms, 36 k-points): from 24 s (bands at 20 k-points) to 2.2 min (bands at 194 k-points) on 16 vCPUs, summing to 7.5 min.", "r²SCAN+rVV10 single point with band energies (22 atoms, 36 k-points, bands at 2 k-points): 38 s on 4 vCPUs (Intel Xeon).", "BoltzTraP2, band interpolation and Boltzmann transport (22 atoms, 10 bands, 490 irreducible k-points): 17 s on 4 vCPUs (AMD EPYC).", "Together these used 2.1 vCPU-hours."]}}